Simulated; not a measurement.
{"conductor": "Al (fcc)", "space_group": "Fm-3m (225)", "shape": "a free-standing (111) film", "atoms_in_the_bare_cut's_repeat": "Al5", "cover_on_the_upper_face": "N", "nominal_thickness_nm_at_r²SCAN's_lattice": 1.15, "series": ["The (111) films of Al (fcc), with N on the upper face", "Covers on the 1.15 nm (111) film of Al (fcc)"], "about": "The ballistic conductance counts the channels that are open along the current, with the atoms at rest. It's the most that this perfect periodic structure could pass, with ideal contacts, and isn't a resistivity: a real line conducts far less once it's longer than a mean free path, and roughness can scatter its surface's states most.", "method": "Plane-wave PAW DFT in VASP, in r²SCAN, PBEsol and RPBE, at 450 eV, with the datasets N and Al, about 13 Å of vacuum and no dipole correction. The structure is r²SCAN's, and in PBEsol and RPBE it's scaled evenly to that method's own bulk volume, without being relaxed again. The self-consistent run, which gives the work function, has a Gaussian smearing of 0.06 eV, and k-points that span 96 Å or more. In its fixed potential we took the bands and their slopes at 1336 k-points in r²SCAN, on a mesh that is 3 times as fine near the Fermi level. Our own script then continued each level linearly across its cell of that mesh, found the chemical potential at 300 K, and averaged the number of open channels over the electrons' energies. The bulk's values are calculated likewise, along the same direction. The nominal thickness is that of a layer that holds the conductor's atoms at the bulk's mean volume for an atom. The adsorption energy is over the bare film and half of a molecule of N2, at 0 K and with no zero-point energy, so a negative one binds. 1 fΩ m² is 10⁻¹⁵ Ω m², and one quantum is 77.5 µS.", "structure_found_by": "It's a flat cut through the crystal. It keeps r²SCAN's bulk lattice along its plane, in the shortest repeat. PBEsol relaxed all its atoms, both as cut and from a shaken start with no symmetry. The shaken one ended no lower, to within 4 meV, so r²SCAN then relaxed the other. Longer repeats and other packings weren't searched, so it needn't be the lowest form, and a real film might reconstruct or break up. One N atom in each 2 of those repeats was then set on the upper face at 6 places in turn, and the whole film was shaken and relaxed in PBEsol. Those ended up to 0.18 eV apart, and r²SCAN relaxed the lowest, in any symmetry that it nearly had and that cost it no energy. It did the same for the next that was over 0.02 eV higher, and this is the lower of the two. Other coverages, other orders and starts beneath the face weren't tried. The cover has one atom in every 2 repeats of the bare film, or 7.3 per nm². It's perfectly ordered, so it changes the bands but scatters nothing. Its atoms lie 2.8 Å apart, in rows that are 4.9 Å apart and run at 60° to [10-1] and 30° to [1-21]. r²SCAN's relaxation has 0.1 eV of smearing, and k-points that span 40 Å or more. With those it also tried a start with parallel moments and one with mixed signs. No moment of 0.1 μB stayed that lowers the cell by 3 meV, so the final runs start with no spin.", "tests": "Our sums gave free electrons' exact conductance within 1% in one, two and three dimensions, but they can miscount at a node or a small gap, usually upwards, unless the mesh there is very fine. Several metals' bulk conductances are within about 1% of those that a second code, our DFT code, gave by another method, and CoSi's and CuAl2's within 3%. A finer mesh moved most tested bulks' by at most about 1%. In seven films, of Cu, Ru, Mo, NiAl, MoP, CoSi and NbAs, a cutoff of 600 eV, 5 Å more vacuum, denser k-points or a finer mesh for the bands moved r²SCAN's conductance by at most 1.1%, its excess energy by 0.4% and its work function by 0.03 eV (0.7%). ", "lab_check": "The conductance hasn't been checked against measurements. The work functions missed our check, on 24 clean faces of ten elements, in films of 1.5 nm or more, against Derry, Kern and Worth's recommended values (as arXiv:1902.07811 quotes them). On average r²SCAN's were 0.28 eV (5.9%) off, PBEsol's 0.20 eV (4.2%) and RPBE's 0.41 eV (8.7%), mostly too low, where our mark was 5%. Their changes between faces were 38 to 43% off, against a mark of 35%, though about 89% had the right sign.", "results": {"r²SCAN": {"ballistic_conductance_along": {"[10-1]": {"in_quanta_of_2e2_over_h_per_nm_of_width": 11.2, "per_area_of_the_cross_section_per_fOhm_m2": 0.755, "the_bulk's_per_fOhm_m2": 1.37, "over_the_bulk's": 0.549, "over_the_bare_film's": 0.525, "quanta_with_the_chemical_potential_shifted_by_eV": {"-0.2": 9.64, "-0.1": 11.2, "+0.1": 10.8, "+0.2": 10.3}, "conductivity_over_the_bulk's_if_all_states_had_one_lifetime": 0.29}, "[1-21]": {"in_quanta_of_2e2_over_h_per_nm_of_width": 12.8, "per_area_of_the_cross_section_per_fOhm_m2": 0.86, "the_bulk's_per_fOhm_m2": 1.42, "over_the_bulk's": 0.604, "over_the_bare_film's": 0.576, "quanta_with_the_chemical_potential_shifted_by_eV": {"-0.2": 10.8, "-0.1": 12.7, "+0.1": 12.2, "+0.2": 11.4}, "conductivity_over_the_bulk's_if_all_states_had_one_lifetime": 0.352}}, "density_of_states_at_the_chemical_potential_per_eV_and_atom_of_the_conductor": 0.411, "the_bulk's_density_of_states": 0.375, "mean_of_the_two_faces'_work_functions_eV": 3.74, "adsorption_energy_eV_per_atom": -1.47}, "PBEsol": {"lengths_scaled_by": 1.0072, "ballistic_conductance_along": {"[10-1]": {"in_quanta_of_2e2_over_h_per_nm_of_width": 11.3, "per_area_of_the_cross_section_per_fOhm_m2": 0.754, "the_bulk's_per_fOhm_m2": 1.46, "over_the_bulk's": 0.518, "over_the_bare_film's": 0.549, "quanta_with_the_chemical_potential_shifted_by_eV": {"-0.2": 9.97, "-0.1": 11.5, "+0.1": 11.0, "+0.2": 10.7}, "conductivity_over_the_bulk's_if_all_states_had_one_lifetime": 0.29}, "[1-21]": {"in_quanta_of_2e2_over_h_per_nm_of_width": 12.8, "per_area_of_the_cross_section_per_fOhm_m2": 0.852, "the_bulk's_per_fOhm_m2": 1.5, "over_the_bulk's": 0.568, "over_the_bare_film's": 0.6, "quanta_with_the_chemical_potential_shifted_by_eV": {"-0.2": 11.0, "-0.1": 13.0, "+0.1": 12.4, "+0.2": 12.0}, "conductivity_over_the_bulk's_if_all_states_had_one_lifetime": 0.345}}, "density_of_states_at_the_chemical_potential_per_eV_and_atom_of_the_conductor": 0.413, "the_bulk's_density_of_states": 0.405, "mean_of_the_two_faces'_work_functions_eV": 3.78, "adsorption_energy_eV_per_atom": -1.39}, "RPBE": {"lengths_scaled_by": 1.0187, "ballistic_conductance_along": {"[10-1]": {"in_quanta_of_2e2_over_h_per_nm_of_width": 11.1, "per_area_of_the_cross_section_per_fOhm_m2": 0.735, "the_bulk's_per_fOhm_m2": 1.44, "over_the_bulk's": 0.51, "over_the_bare_film's": 0.55, "quanta_with_the_chemical_potential_shifted_by_eV": {"-0.2": 9.87, "-0.1": 11.4, "+0.1": 10.9, "+0.2": 10.8}, "conductivity_over_the_bulk's_if_all_states_had_one_lifetime": 0.289}, "[1-21]": {"in_quanta_of_2e2_over_h_per_nm_of_width": 12.6, "per_area_of_the_cross_section_per_fOhm_m2": 0.831, "the_bulk's_per_fOhm_m2": 1.48, "over_the_bulk's": 0.561, "over_the_bare_film's": 0.603, "quanta_with_the_chemical_potential_shifted_by_eV": {"-0.2": 10.9, "-0.1": 12.9, "+0.1": 12.3, "+0.2": 12.2}, "conductivity_over_the_bulk's_if_all_states_had_one_lifetime": 0.343}}, "density_of_states_at_the_chemical_potential_per_eV_and_atom_of_the_conductor": 0.412, "the_bulk's_density_of_states": 0.411, "mean_of_the_two_faces'_work_functions_eV": 3.65, "adsorption_energy_eV_per_atom": -0.92}}, "agreement_on_the_conductance_per_area": {"[10-1]": {"range_across_methods_as_percent_of_their_mean": 3, "it_is": "below the bulk's in every method"}, "[1-21]": {"range_across_methods_as_percent_of_their_mean": 3, "it_is": "below the bulk's in every method"}}, "inside_the_film": {"about": "In r²SCAN. The shares of the conductance along [10-1] weigh each state by its projections on the atoms' spheres, which favour d orbitals.", "layers": 5, "spacings_of_the_top_layers_in_the_bulk_and_here_A": [[2.303, 2.403], [2.303, 2.341], [2.303, 2.286]], "the_cover": {"atoms_per_nm2": 7.3, "height_over_the_conductor's_highest_atom_A": -0.5, "bonds_within_1.25_times_its_shortest_A": {"Al": [1.8, 1.83, 1.83, 2.03]}, "percent_of_the_conductance": 7.6}, "percent_of_the_conductance_by_layer_from_the_top": [["Al2", 12.4], ["Al2", 18.5], ["Al2", 19.0], ["Al2", 21.5], ["Al2", 21.0]]}, "structure_in_r²SCAN": {"repeat_A": [[4.2303, 2.4424, 0.0], [-1.4101, 2.4424, 0.0]], "currents'_directions": {"[10-1]": [1.0, 0.0, 0.0], "[1-21]": [0.0, -1.0, 0.0]}, "atoms_A": [["Al", 1.46, 0.843, 7.532], ["Al", 0.049, 0.028, 9.877], ["Al", 2.835, 1.636, 12.114], ["Al", 1.437, 0.829, 14.623], ["Al", -0.222, -0.129, 16.63], ["Al", 2.872, 3.286, 7.562], ["Al", 1.434, 2.456, 9.845], ["Al", 4.27, 4.093, 12.18], ["Al", 2.79, 3.239, 14.353], ["Al", 1.534, 2.513, 17.153], ["N", 1.335, 0.77, 16.649]]}, "run_times": ["r²SCAN relaxation of a bulk crystal, in VASP, 2 runs (1 atoms): 12 to 28 s each on 16 vCPUs (AMD EPYC).", "r²SCAN bands of a bulk crystal, in VASP (1 atoms): 173 s on 16 vCPUs (AMD EPYC).", "PBEsol relaxation of a bulk crystal, in VASP, 2 runs (1 atoms): 6 to 7 s each on 16 vCPUs (AMD EPYC).", "PBEsol bands of a bulk crystal, in VASP (1 atoms): 65 s on 16 vCPUs (AMD EPYC).", "RPBE relaxation of a bulk crystal, in VASP, 2 runs (1 atoms): 6 to 8 s each on 16 vCPUs (AMD EPYC).", "RPBE bands of a bulk crystal, in VASP (1 atoms): 56 s on 16 vCPUs (AMD EPYC).", "PBEsol relaxation of a film, in VASP, 10 runs (5 to 11 atoms): 17 to 948 s each on 16 vCPUs (AMD EPYC, Intel Xeon).", "r²SCAN relaxation of a film, in VASP, 3 runs (5 to 11 atoms): 80 to 1,110 s each on 16 vCPUs (AMD EPYC).", "r²SCAN single point of a film, in VASP, 7 runs (5 to 11 atoms): 100 to 400 s each on 16 vCPUs (AMD EPYC).", "r²SCAN bands of a film, in VASP, 2 runs (5 to 11 atoms): 633 to 4,970 s each on 16 vCPUs (AMD EPYC).", "r²SCAN single point of a bulk crystal, in VASP (1 atoms): 369 s on 16 vCPUs (Intel Xeon).", "PBEsol bands of a film, in VASP, 2 runs (5 to 11 atoms): 311 to 1,652 s each on 16 vCPUs (AMD EPYC, Intel Xeon).", "PBEsol single point of a bulk crystal, in VASP (1 atoms): 59 s on 16 vCPUs (AMD EPYC).", "RPBE bands of a film, in VASP, 2 runs (5 to 11 atoms): 308 to 2,060 s each on 16 vCPUs (AMD EPYC, Intel Xeon).", "RPBE single point of a bulk crystal, in VASP (1 atoms): 100 s on 16 vCPUs (Intel Xeon).", "PBEsol relaxation of a film, in VASP, which ended unfinished, 3 runs (11 atoms): 1,009 to 1,106 s each on 16 vCPUs (AMD EPYC, Intel Xeon).", "r²SCAN relaxation of a molecule, in VASP, 2 runs (2 atoms): 21 to 35 s each on 16 vCPUs (AMD EPYC).", "r²SCAN single point of a molecule, in VASP (2 atoms): 20 s on 16 vCPUs (AMD EPYC).", "PBEsol single point of a film, in VASP (5 atoms): 85 s on 16 vCPUs (AMD EPYC).", "PBEsol relaxation of a molecule, in VASP, 2 runs (2 atoms): 8 to 25 s each on 16 vCPUs (AMD EPYC, Intel Xeon).", "PBEsol single point of a molecule, in VASP (2 atoms): 11 s on 16 vCPUs (AMD EPYC).", "RPBE single point of a film, in VASP (5 atoms): 93 s on 16 vCPUs (AMD EPYC).", "RPBE relaxation of a molecule, in VASP, 2 runs (2 atoms): 7 to 18 s each on 16 vCPUs (AMD EPYC, Intel Xeon).", "RPBE single point of a molecule, in VASP (2 atoms): 19 s on 16 vCPUs (AMD EPYC)."]}